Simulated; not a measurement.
{"formula": "SnGe2O6", "space_group": "C2/c", "property": "electric field gradients and quadrupole couplings", "method": {"name": "r²SCAN", "program": "dft", "known_error": "In our tests on 74 crystals, 83 quadrupole couplings of various elements lay typically 10% from the measured ones, and within 25% four times in five, though small ones can be far off."}, "notes": ["The gradients are for atoms at rest. Vzz is the tensor's principal value of largest size. A coupling is the size of eQVzz/h, for the isotope's tabulated quadrupole moment Q (Stone, IAEA, INDC(NDS)-0833, 2021). A site's number counts its element's sites in the structure's order.", "Spin–orbit coupling is left out, which can move the gradients at and beside Sn. In our tests it moved some heavy elements' by next to nothing, and Bi's in Bi₂Se₃ by over half.", "The remaining notes are on the crystal's structure and ground state.", "The gap in r²SCAN is typically 20 to 30% too narrow, by our tests."], "values": {"sites": {"Sn": {"Vzz_1e21_V_per_m2": -6.34, "asymmetry": 0.54}, "Ge": {"Vzz_1e21_V_per_m2": 6.39, "asymmetry": 0.48, "isotope": "73Ge", "quadrupole_coupling_size_MHz": 30.3, "highest_NQR_line_MHz": 4.95}, "O1": {"Vzz_1e21_V_per_m2": -10.4, "asymmetry": 0.54, "Vzz_axis": "at 81° to its shortest bond (to Ge)", "isotope": "17O", "quadrupole_coupling_size_MHz": 6.42, "highest_NQR_line_MHz": 1.83}, "O2": {"Vzz_1e21_V_per_m2": 13.1, "asymmetry": 0.51, "Vzz_axis": "at 19° to its shortest bond (to Ge)", "isotope": "17O", "quadrupole_coupling_size_MHz": 8.12, "highest_NQR_line_MHz": 2.33}, "O3": {"Vzz_1e21_V_per_m2": 12.2, "asymmetry": 0.46, "Vzz_axis": "at 20° to its shortest bond (to Ge)", "isotope": "17O", "quadrupole_coupling_size_MHz": 7.57, "highest_NQR_line_MHz": 2.19}}}, "structure": {"cell": {"a": 9.994, "b": 9.06, "c": 5.605, "beta": 109.53}, "sites": [["Sn", "4e", 0, 0.1014, 0.25], ["Ge", "8f", 0.1979, 0.4127, 0.2429], ["O", "8f", 0.1125, 0.07, 0.6367], ["O", "8f", 0.1306, 0.4908, 0.4617], ["O", "8f", 0.1507, 0.2291, 0.2036]], "relaxed_in": "r²SCAN", "starting_structure": "a calculated one from the Materials Project"}, "ground_state": {"method": "r²SCAN", "program": "dft", "energy_above_hull_meV_per_atom": 78, "magnetic_order": "none"}, "notes_on_the_results": {"notes": ["By Löwdin's projections, O1's p orbital along the axis of Vzz holds 1.86 electrons, and the two across it 1.60 each on average; O2's p orbital along the axis of Vzz holds 1.48 electrons, and the two across it 1.80 each on average; O3's p orbital along the axis of Vzz holds 1.49 electrons, and the two across it 1.80 each on average. These counts move charge from anions to cations, so they compare only between sites with like neighbours, and to about 0.03 electron. In our tests such counts followed large changes of a gradient, but not always those of about 10%."]}, "run_times": {"this_property": ["r²SCAN single point with electric field gradients (18 atoms, 168 k-points): 7 s on 16 vCPUs (AMD EPYC).", "r²SCAN single point (18 atoms, 168 k-points): 11 s on 16 vCPUs (Intel Xeon).", "Together these used 4.8 vCPU-minutes."]}}